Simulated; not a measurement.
{"formula": "Sr4LaAg5", "space_group": "P4/mmm", "property": "plasma frequency and Fermi velocity", "method": {"name": "r²SCAN", "program": "The DFT code and BoltzTraP2 26.3.1", "known_error": "In our tests on 28 metals, its plasma frequencies missed the measured ones by 13% in the median and were mostly too high, most of all in the magnets Fe and FeSn, at 1.7 and 2.6 times the measured."}, "notes": ["BoltzTraP2 interpolated the bands from 1224 irreducible k-points. The sums over the Fermi surface are at 300 K, without spin–orbit coupling. The plasma frequency is Drude's, unscreened. All electrons are taken to have one mean free path λ, which isn't calculated. Correlations that make electrons heavier are left out."], "structure": {"cell": {"a": 3.881, "c": 19.426}, "sites": [["Sr", "2g", 0, 0, 0.1979], ["Sr", "2g", 0, 0, 0.3998], ["La", "1a", 0, 0, 0], ["Ag", "1d", 0.5, 0.5, 0.5], ["Ag", "2h", 0.5, 0.5, 0.0892], ["Ag", "2h", 0.5, 0.5, 0.3005]], "relaxed_in": "r²SCAN", "starting_structure": "a calculated one from the Alexandria database"}, "values": {"plasma_frequency_eV": 4.12, "rms_fermi_velocity_1e5_m_per_s": 4.67, "resistivity_times_mean_free_path_1e-16_ohm_m2": 14.6, "lowest_plasma_frequency_eV": 3.77, "highest_plasma_frequency_eV": 4.28, "resistivity_times_mean_free_path_along_best_axis_1e-16_ohm_m2": 13.3, "resistivity_times_mean_free_path_along_worst_axis_1e-16_ohm_m2": 18.1}, "ground_state": {"method": "r²SCAN", "program": "dft", "energy_above_hull_meV_per_atom": 47, "magnetic_order": "none"}, "notes_on_the_results": {"notes": ["The plasma frequency is 4.28 eV in the ab plane and 3.77 along c, with a root mean square of 4.12. On their own k-mesh, these sums have 0.87 states per eV and atom at the Fermi level.", "The resistivity times λ is 13.3 × 10⁻¹⁶ Ω m² in the ab plane and 18.1 along c, with a harmonic mean of 14.6."]}, "run_times": {"this_property": ["r²SCAN single point with band energies (10 atoms, 144 k-points, bands at 44 k-points): 28 s on 4 vCPUs (AMD EPYC).", "r²SCAN single point with band energies, 9 runs (10 atoms, 144 k-points): from 13 s (bands at 200 k-points) to 26 s (bands at 612 k-points) on 16 vCPUs, summing to 2.9 min.", "BoltzTraP2, band interpolation and Boltzmann transport, 5 runs (10 atoms, 9 bands): from 5 s (44 irreducible k-points) to 13 s (1,224 irreducible k-points) on 4 vCPUs (Intel Xeon), summing to 36 s.", "Together these used 50 vCPU-minutes."]}}